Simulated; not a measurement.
{"material": "amorphous Hf₀.₇Si₀.₃O₂ on GaN", "family": "amorphous insulators on GaN and silicon carbide", "design": {"channel": "GaN", "host": "Hf", "guest": "Si", "share": 0.3, "nitrogen": 0}, "what": "one periodic stack of amorphous Hf₀.₇Si₀.₃O₂ and GaN(0001), with two interfaces", "formula": "Ga120Hf26H18N120O83Si11", "method": "Quenched from the melt with the learned potential PET-MAD, and partly relaxed in r²SCAN with the channel's inner planes held. The barriers use this stack's line-up, HSE06 edges for the channel, and dielectric-dependent PBE0 edges for the vibrating glass. The channel is two mirrored halves, whose backs are capped with hydrogen and face each other across a gap.", "check_against_measurements": {"summary": "Barriers for holes were compared with 18 photoemission values from three groups, mostly of simple oxides on GaN. A change of insulator within one group's values was 0.63 eV off, against 1.03 eV for predicting no change, but among the metal oxides alone it was hardly better than predicting no change. Barriers for electrons failed the same check (1.6 eV off, no better than no change), and oxynitrides, the interface's own dipole and the other properties are unchecked.", "properties": {"barrier for holes": {"bar": "missed, with an error in a change of 0.63 eV, where 0.5 was allowed and predicting no change gives 1.03", "least_change_taken_as_resolved": "0.65 eV"}}, "failed": {"barrier for electrons": "an error in a change of 1.63 eV, against a bar of 0.50 and 1.60 for predicting no change"}}, "caveats": ["The hybrid's gaps of these glasses can miss those of real films by about 2 eV either way. Silica's is 9.9 eV against a measured 8.9 (Afanas'ev and Stesmans, 2000), and MgO's barriers on GaN are 2.3 eV for holes and 0.1 for electrons, against a measured 1.2 and 2.8 (Supardan and colleagues, 2019)."], "caution": "Some of these results are doubtful; see the notes after them.", "against_photoemission": "This very pair wasn't compared. In the check's HfO₂ on GaN, the barrier for holes is 0.31 eV above the median of 2 series of measurements (whose values span 1.3 eV). This design may miss by another amount.", "quench_ps": 13.8, "barriers_ev": {"electrons": 2.793, "holes": 0.954}, "r2scan_gap_at_one_k_point_ev": 2.369, "largest_force_left_ev_angstrom": 0.047, "structure_from_learned_potential": {"lattice_angstrom": [[9.567, 5.524, 0.0], [-9.567, 5.524, 0.0], [0.0, 0.0, 46.174]], "sites_fractional": [["Ga", 0.9944, 0.4972, 0.6089], ["Ga", 0.1595, 0.826, 0.6034], ["Ga", 0.0, 0.9997, 0.6059], ["Ga", 0.1549, 0.3291, 0.6081], ["Ga", 0.3263, 0.6594, 0.6069], ["Ga", 0.3257, 0.1568, 0.6071], ["Ga", 0.489, 0.4895, 0.6086], ["Ga", 0.665, 0.826, 0.6059], ["Ga", 0.4861, 0.987, 0.6055], ["Ga", 0.657, 0.3288, 0.6086], ["Ga", 0.8307, 0.6665, 0.6087], ["Ga", 0.8206, 0.1609, 0.6086], ["N", 0.1612, 0.6586, 0.5925], ["N", 0.3266, 0.9945, 0.5917], ["N", 0.1663, 0.1687, 0.5932], ["N", 0.326, 0.4921, 0.5937], ["N", 0.4981, 0.8251, 0.5932], ["N", 0.4927, 0.3256, 0.5938], ["N", 0.6599, 0.6575, 0.5948], ["N", 0.8282, 0.9984, 0.5945], ["N", 0.655, 0.1603, 0.5944], ["N", 0.8241, 0.4963, 0.5951], ["N", 0.9915, 0.829, 0.5924], ["N", 0.9852, 0.3269, 0.5939], ["Ga", 0.166, 0.6647, 0.5508], ["Ga", 0.3329, 0.0002, 0.5502], ["Ga", 0.1676, 0.168, 0.5513], ["Ga", 0.3325, 0.4985, 0.5517], ["Ga", 0.4996, 0.8318, 0.5509], ["Ga", 0.4994, 0.3323, 0.5517], ["Ga", 0.6659, 0.6647, 0.5517], ["Ga", 0.8329, 0.0007, 0.5515], ["Ga", 0.6657, 0.1666, 0.5516], ["Ga", 0.8323, 0.4996, 0.5522], ["Ga", 0.9983, 0.8325, 0.5507], ["Ga", 0.9981, 0.3328, 0.5517], ["N", 0.0, 0.5, 0.5375], ["N", 0.1667, 0.8333, 0.5375], ["N", 0.0, 0.0, 0.5375], ["N", 0.1667, 0.3333, 0.5375], ["N", 0.3333, 0.6667, 0.5375], ["N", 0.3333, 0.1667, 0.5375], ["N", 0.5, 0.5, 0.5375], ["N", 0.6667, 0.8333, 0.5375], ["N", 0.5, 0.0, 0.5375], ["N", 0.6667, 0.3333, 0.5375], ["N", 0.8333, 0.6667, 0.5375], ["N", 0.8333, 0.1667, 0.5375], ["Ga", 0.0, 0.5, 0.4952], ["Ga", 0.1667, 0.8333, 0.4952], ["Ga", 0.0, 0.0, 0.4952], ["Ga", 0.1667, 0.3333, 0.4952], ["Ga", 0.3333, 0.6667, 0.4952], ["Ga", 0.3333, 0.1667, 0.4952], ["Ga", 0.5, 0.5, 0.4952], ["Ga", 0.6667, 0.8333, 0.4952], ["Ga", 0.5, 0.0, 0.4952], ["Ga", 0.6667, 0.3333, 0.4952], ["Ga", 0.8333, 0.6667, 0.4952], ["Ga", 0.8333, 0.1667, 0.4952], ["N", 0.1667, 0.6667, 0.4813], ["N", 0.3333, 1.0, 0.4813], ["N", 0.1667, 0.1667, 0.4813], ["N", 0.3333, 0.5, 0.4813], ["N", 0.5, 0.8333, 0.4813], ["N", 0.5, 0.3333, 0.4813], ["N", 0.6667, 0.6667, 0.4813], ["N", 0.8333, 1.0, 0.4813], ["N", 0.6667, 0.1667, 0.4813], ["N", 0.8333, 0.5, 0.4813], ["N", 0.0, 0.8333, 0.4813], ["N", 1.0, 0.3333, 0.4813], ["Ga", 0.1667, 0.6667, 0.4389], ["Ga", 0.3333, 1.0, 0.4389], ["Ga", 0.1667, 0.1667, 0.4389], ["Ga", 0.3333, 0.5, 0.4389], ["Ga", 0.5, 0.8333, 0.4389], ["Ga", 0.5, 0.3333, 0.4389], ["Ga", 0.6667, 0.6667, 0.4389], ["Ga", 0.8333, 1.0, 0.4389], ["Ga", 0.6667, 0.1667, 0.4389], ["Ga", 0.8333, 0.5, 0.4389], ["Ga", 0.0, 0.8333, 0.4389], ["Ga", 1.0, 0.3333, 0.4389], ["N", 0.0, 0.5, 0.425], ["N", 0.1667, 0.8333, 0.425], ["N", 0.0, 0.0, 0.425], ["N", 0.1667, 0.3333, 0.425], ["N", 0.3333, 0.6667, 0.425], ["N", 0.3333, 0.1667, 0.425], ["N", 0.5, 0.5, 0.425], ["N", 0.6667, 0.8333, 0.425], ["N", 0.5, 0.0, 0.425], ["N", 0.6667, 0.3333, 0.425], ["N", 0.8333, 0.6667, 0.425], ["N", 0.8333, 0.1667, 0.425], ["Ga", 0.0, 0.5, 0.3827], ["Ga", 0.1667, 0.8333, 0.3827], ["Ga", 0.0, 0.0, 0.3827], ["Ga", 0.1667, 0.3333, 0.3827], ["Ga", 0.3333, 0.6667, 0.3827], ["Ga", 0.3333, 0.1667, 0.3827], ["Ga", 0.5, 0.5, 0.3827], ["Ga", 0.6667, 0.8333, 0.3827], ["Ga", 0.5, 0.0, 0.3827], ["Ga", 0.6667, 0.3333, 0.3827], ["Ga", 0.8333, 0.6667, 0.3827], ["Ga", 0.8333, 0.1667, 0.3827], ["N", 0.1667, 0.6667, 0.3688], ["N", 0.3333, 1.0, 0.3688], ["N", 0.1667, 0.1667, 0.3688], ["N", 0.3333, 0.5, 0.3688], ["N", 0.5, 0.8333, 0.3688], ["N", 0.5, 0.3333, 0.3688], ["N", 0.6667, 0.6667, 0.3688], ["N", 0.8333, 1.0, 0.3688], ["N", 0.6667, 0.1667, 0.3688], ["N", 0.8333, 0.5, 0.3688], ["N", 0.0, 0.8333, 0.3688], ["N", 1.0, 0.3333, 0.3688], ["H", 0.3333, 1.0, 0.3467], ["H", 0.1667, 0.1667, 0.3467], ["H", 0.3333, 0.5, 0.3467], ["H", 0.5, 0.8333, 0.3467], ["H", 0.6667, 0.6667, 0.3467], ["H", 0.6667, 0.1667, 0.3467], ["H", 0.8333, 0.5, 0.3467], ["H", 0.0, 0.8333, 0.3467], ["H", 1.0, 0.3333, 0.3467], ["Ga", 0.0019, 0.5001, 0.9991], ["Ga", 0.1707, 0.838, 0.0012], ["Ga", 0.0015, 0.9979, 0.9971], ["Ga", 0.1687, 0.3355, 0.9993], ["Ga", 0.3351, 0.6695, 0.002], ["Ga", 0.3331, 0.1654, 0.0008], ["Ga", 0.4985, 0.5047, 0.0043], ["Ga", 0.6685, 0.8348, 0.0001], ["Ga", 0.5049, 0.9989, 0.0003], ["Ga", 0.6695, 0.3323, 0.0069], ["Ga", 0.8302, 0.6658, 0.0018], ["Ga", 0.8383, 0.1663, 0.9965], ["N", 0.1656, 0.667, 0.0139], ["N", 0.34, 0.0022, 0.0146], ["N", 0.1649, 0.1673, 0.013], ["N", 0.3294, 0.4986, 0.0157], ["N", 0.5022, 0.8325, 0.0151], ["N", 0.5028, 0.3355, 0.014], ["N", 0.666, 0.6687, 0.0158], ["N", 0.8376, 0.0032, 0.013], ["N", 0.6742, 0.1689, 0.014], ["N", 0.8361, 0.5003, 0.0142], ["N", 0.0001, 0.8321, 0.0141], ["N", 0.0008, 0.3334, 0.0126], ["Ga", 0.1664, 0.6667, 0.0562], ["Ga", 0.3345, 1.0, 0.0565], ["Ga", 0.1651, 0.1664, 0.0556], ["Ga", 0.3315, 0.4994, 0.0572], ["Ga", 0.5008, 0.833, 0.0566], ["Ga", 0.4991, 0.3331, 0.0573], ["Ga", 0.6671, 0.6682, 0.0572], ["Ga", 0.8347, 0.001, 0.0552], ["Ga", 0.6682, 0.165, 0.0567], ["Ga", 0.8356, 0.5016, 0.057], ["Ga", 0.0005, 0.8343, 0.0561], ["Ga", 0.9997, 0.3327, 0.0553], ["N", 0.0, 0.5, 0.0701], ["N", 0.1667, 0.8333, 0.0701], ["N", 0.0, 0.0, 0.0701], ["N", 0.1667, 0.3333, 0.0701], ["N", 0.3333, 0.6667, 0.0701], ["N", 0.3333, 0.1667, 0.0701], ["N", 0.5, 0.5, 0.0701], ["N", 0.6667, 0.8333, 0.0701], ["N", 0.5, 0.0, 0.0701], ["N", 0.6667, 0.3333, 0.0701], ["N", 0.8333, 0.6667, 0.0701], ["N", 0.8333, 0.1667, 0.0701], ["Ga", 0.0, 0.5, 0.1125], ["Ga", 0.1667, 0.8333, 0.1125], ["Ga", 0.0, 0.0, 0.1125], ["Ga", 0.1667, 0.3333, 0.1125], ["Ga", 0.3333, 0.6667, 0.1125], ["Ga", 0.3333, 0.1667, 0.1125], ["Ga", 0.5, 0.5, 0.1125], ["Ga", 0.6667, 0.8333, 0.1125], ["Ga", 0.5, 0.0, 0.1125], ["Ga", 0.6667, 0.3333, 0.1125], ["Ga", 0.8333, 0.6667, 0.1125], ["Ga", 0.8333, 0.1667, 0.1125], ["N", 0.1667, 0.6667, 0.1264], ["N", 0.3333, 1.0, 0.1264], ["N", 0.1667, 0.1667, 0.1264], ["N", 0.3333, 0.5, 0.1264], ["N", 0.5, 0.8333, 0.1264], ["N", 0.5, 0.3333, 0.1264], ["N", 0.6667, 0.6667, 0.1264], ["N", 0.8333, 1.0, 0.1264], ["N", 0.6667, 0.1667, 0.1264], ["N", 0.8333, 0.5, 0.1264], ["N", 0.0, 0.8333, 0.1264], ["N", 1.0, 0.3333, 0.1264], ["Ga", 0.1667, 0.6667, 0.1687], ["Ga", 0.3333, 1.0, 0.1687], ["Ga", 0.1667, 0.1667, 0.1687], ["Ga", 0.3333, 0.5, 0.1687], ["Ga", 0.5, 0.8333, 0.1687], ["Ga", 0.5, 0.3333, 0.1687], ["Ga", 0.6667, 0.6667, 0.1687], ["Ga", 0.8333, 1.0, 0.1687], ["Ga", 0.6667, 0.1667, 0.1687], ["Ga", 0.8333, 0.5, 0.1687], ["Ga", 0.0, 0.8333, 0.1687], ["Ga", 1.0, 0.3333, 0.1687], ["N", 0.0, 0.5, 0.1826], ["N", 0.1667, 0.8333, 0.1826], ["N", 0.0, 0.0, 0.1826], ["N", 0.1667, 0.3333, 0.1826], ["N", 0.3333, 0.6667, 0.1826], ["N", 0.3333, 0.1667, 0.1826], ["N", 0.5, 0.5, 0.1826], ["N", 0.6667, 0.8333, 0.1826], ["N", 0.5, 0.0, 0.1826], ["N", 0.6667, 0.3333, 0.1826], ["N", 0.8333, 0.6667, 0.1826], ["N", 0.8333, 0.1667, 0.1826], ["Ga", 0.0, 0.5, 0.225], ["Ga", 0.1667, 0.8333, 0.225], ["Ga", 0.0, 0.0, 0.225], ["Ga", 0.1667, 0.3333, 0.225], ["Ga", 0.3333, 0.6667, 0.225], ["Ga", 0.3333, 0.1667, 0.225], ["Ga", 0.5, 0.5, 0.225], ["Ga", 0.6667, 0.8333, 0.225], ["Ga", 0.5, 0.0, 0.225], ["Ga", 0.6667, 0.3333, 0.225], ["Ga", 0.8333, 0.6667, 0.225], ["Ga", 0.8333, 0.1667, 0.225], ["N", 0.1667, 0.6667, 0.2389], ["N", 0.3333, 1.0, 0.2389], ["N", 0.1667, 0.1667, 0.2389], ["N", 0.3333, 0.5, 0.2389], ["N", 0.5, 0.8333, 0.2389], ["N", 0.5, 0.3333, 0.2389], ["N", 0.6667, 0.6667, 0.2389], ["N", 0.8333, 1.0, 0.2389], ["N", 0.6667, 0.1667, 0.2389], ["N", 0.8333, 0.5, 0.2389], ["N", 0.0, 0.8333, 0.2389], ["N", 1.0, 0.3333, 0.2389], ["H", 0.3333, 1.0, 0.2609], ["H", 0.1667, 0.1667, 0.2609], ["H", 0.3333, 0.5, 0.2609], ["H", 0.5, 0.8333, 0.2609], ["H", 0.6667, 0.6667, 0.2609], ["H", 0.6667, 0.1667, 0.2609], ["H", 0.8333, 0.5, 0.2609], ["H", 0.0, 0.8333, 0.2609], ["H", 1.0, 0.3333, 0.2609], ["O", 0.7521, 0.8934, 0.8091], ["Hf", 0.8667, 0.0289, 0.7285], ["O", 0.7987, 0.3012, 0.6934], ["Hf", 0.3373, 0.6892, 0.8237], ["O", 0.7833, 0.632, 0.7683], ["O", 0.6777, 0.9564, 0.7076], ["O", 0.7402, 0.8566, 0.7516], ["O", 0.517, 0.3901, 0.7147], ["O", 0.8749, 0.5751, 0.7074], ["O", 0.3313, 0.7096, 0.8695], ["O", 0.9798, 0.5269, 0.647], ["O", 0.6827, 0.6309, 0.9129], ["O", 0.5699, 0.0054, 0.9645], ["O", 0.9738, 0.7436, 0.9182], ["Hf", 0.4621, 0.4716, 0.8301], ["O", 0.0007, 0.9618, 0.9585], ["O", 0.3722, 0.2672, 0.8486], ["Hf", 0.4695, 0.156, 0.8425], ["O", 0.4836, 0.4523, 0.6475], ["Hf", 0.7106, 0.5613, 0.7275], ["O", 0.5062, 0.8558, 0.9076], ["O", 0.9113, 0.4867, 0.7971], ["O", 0.1628, 0.5017, 0.7936], ["O", 0.1158, 0.5984, 0.8393], ["O", 0.6197, 0.2686, 0.8791], ["Si", 0.0318, 0.4804, 0.8143], ["Hf", 0.7156, 0.4476, 0.7951], ["O", 0.5467, 0.6019, 0.7494], ["O", 0.4144, 0.0837, 0.8042], ["Si", 0.2896, 0.6387, 0.6783], ["O", 0.7386, 0.1245, 0.6489], ["O", 0.203, 0.4841, 0.6927], ["Hf", 0.5313, 0.7796, 0.7344], ["O", 0.4685, 0.5012, 0.9642], ["O", 0.2172, 0.1201, 0.8998], ["O", 0.2513, 0.7674, 0.7992], ["Si", 0.133, 0.3288, 0.6785], ["O", 0.1293, 0.3215, 0.8988], ["O", 0.5082, 0.5186, 0.8708], ["Hf", 0.6791, 0.9864, 0.9342], ["O", 0.4935, 0.3841, 0.7911], ["O", 0.5407, 0.0862, 0.6841], ["O", 0.249, 0.2766, 0.6813], ["O", 0.2353, 0.3914, 0.7531], ["O", 0.1547, 0.8278, 0.6422], ["O", 0.6353, 0.3079, 0.6506], ["Si", 0.3809, 0.8568, 0.8878], ["Hf", 0.857, 0.3504, 0.7339], ["Hf", 0.1388, 0.4867, 0.8726], ["O", 0.4473, 0.7454, 0.6922], ["O", 0.0522, 0.482, 0.7422], ["Hf", 0.5921, 0.9277, 0.6694], ["O", 0.8757, 0.9145, 0.6898], ["O", 0.0651, 0.0325, 0.731], ["O", 0.603, 0.7876, 0.8544], ["O", 0.3434, 0.6587, 0.9626], ["O", 0.4541, 0.339, 0.9161], ["O", 0.7009, 0.8436, 0.9611], ["Hf", 0.0876, 0.0533, 0.6828], ["O", 0.7095, 0.3841, 0.7521], ["Si", 0.6844, 0.2144, 0.6696], ["O", 0.007, 0.1952, 0.6957], ["Si", 0.6136, 0.2152, 0.9125], ["Hf", 0.0073, 0.3501, 0.9302], ["O", 0.9989, 0.5002, 0.9587], ["Si", 0.22, 0.0452, 0.7354], ["O", 0.8521, 0.1806, 0.7472], ["O", 0.1483, 0.5577, 0.9136], ["O", 0.3846, 0.542, 0.915], ["O", 0.3376, 0.1268, 0.6477], ["O", 0.4679, 0.6259, 0.8042], ["O", 0.9697, 0.3458, 0.8364], ["Hf", 0.5659, 0.703, 0.8924], ["Hf", 0.3151, 0.323, 0.8885], ["O", 0.7189, 0.1503, 0.907], ["Si", 0.1956, 0.5132, 0.7575], ["Hf", 0.2678, 0.0337, 0.9305], ["Hf", 0.7861, 0.2524, 0.8605], ["O", 0.8468, 0.7077, 0.6506], ["O", 0.2351, 0.9183, 0.7475], ["Hf", 0.4033, 0.3775, 0.7532], ["O", 0.5057, 0.8848, 0.8168], ["O", 0.7575, 0.8853, 0.908], ["Hf", 0.1009, 0.6901, 0.9337], ["O", 0.098, 0.33, 0.6451], ["O", 0.9315, 0.377, 0.8908], ["O", 0.6845, 0.3388, 0.937], ["O", 0.7281, 0.0654, 0.8475], ["O", 0.3103, 0.1765, 0.7556], ["O", 0.1917, 0.8497, 0.9618], ["O", 0.2777, 0.4665, 0.8466], ["Hf", 0.8478, 0.8075, 0.9355], ["O", 0.6731, 0.2935, 0.8271], ["O", 0.6797, 0.5828, 0.8199], ["Si", 0.3425, 0.5246, 0.9487], ["Hf", 0.3729, 0.9303, 0.7774], ["O", 0.2984, 0.0943, 0.7024], ["Hf", 0.4428, 0.3057, 0.6742], ["Si", 0.7725, 0.7762, 0.6709], ["O", 0.0294, 0.0281, 0.6437], ["Hf", 0.6756, 0.716, 0.7875], ["O", 0.8713, 0.1785, 0.9559], ["O", 0.4359, 0.9165, 0.6437], ["O", 0.3276, 0.6602, 0.7484], ["Si", 0.6535, 0.9154, 0.8315], ["O", 0.0965, 0.876, 0.6887], ["O", 0.5227, 0.9248, 0.7558], ["Hf", 0.2994, 0.9472, 0.6716], ["O", 0.4217, 0.9841, 0.8654], ["O", 0.6816, 0.8237, 0.6487], ["O", 0.7812, 0.6325, 0.9636], ["O", 0.2537, 0.8425, 0.908], ["Hf", 0.611, 0.4722, 0.9385], ["O", 0.6768, 0.6672, 0.6953], ["O", 0.3253, 0.1625, 0.9625], ["O", 0.1891, 0.3842, 0.9579], ["Hf", 0.0057, 0.6725, 0.6738], ["O", 0.4621, 0.0908, 0.9208], ["O", 0.3211, 0.6272, 0.6453], ["O", 0.2123, 0.7268, 0.6864]]}, "structure_after_r2scan": {"lattice_angstrom": [[9.567, 5.524, 0.0], [-9.567, 5.524, 0.0], [0.0, 0.0, 46.174]], "sites_fractional": [["Ga", 0.9992, 0.5011, 0.6091], ["Ga", 0.1644, 0.8295, 0.6037], ["Ga", 0.0041, 0.0029, 0.606], ["Ga", 0.1598, 0.3325, 0.6079], ["Ga", 0.3313, 0.6628, 0.6065], ["Ga", 0.3303, 0.1597, 0.6073], ["Ga", 0.4938, 0.4934, 0.6085], ["Ga", 0.6692, 0.8299, 0.6062], ["Ga", 0.4912, 0.9905, 0.6056], ["Ga", 0.6618, 0.3319, 0.6089], ["Ga", 0.8351, 0.6698, 0.6092], ["Ga", 0.8265, 0.1661, 0.609], ["N", 0.1656, 0.6618, 0.5925], ["N", 0.3312, 0.9975, 0.5917], ["N", 0.1707, 0.1716, 0.5932], ["N", 0.3304, 0.495, 0.5935], ["N", 0.5025, 0.8287, 0.593], ["N", 0.4972, 0.3285, 0.594], ["N", 0.6649, 0.6618, 0.5949], ["N", 0.8325, 0.0024, 0.5946], ["N", 0.6599, 0.1638, 0.5945], ["N", 0.8283, 0.4997, 0.5953], ["N", 0.9958, 0.8317, 0.5926], ["N", 0.9902, 0.3307, 0.594], ["Ga", 0.1664, 0.6651, 0.551], ["Ga", 0.3334, 0.0006, 0.5504], ["Ga", 0.1683, 0.1684, 0.5514], ["Ga", 0.3329, 0.4987, 0.5517], ["Ga", 0.5002, 0.8323, 0.551], ["Ga", 0.4998, 0.3325, 0.5519], ["Ga", 0.6665, 0.6653, 0.5519], ["Ga", 0.8335, 0.0013, 0.5517], ["Ga", 0.6662, 0.1671, 0.5519], ["Ga", 0.8327, 0.5002, 0.5524], ["Ga", 0.9987, 0.8327, 0.5509], ["Ga", 0.9985, 0.3332, 0.5519], ["N", 0.0, 0.5, 0.5375], ["N", 0.1667, 0.8333, 0.5375], ["N", 0.0, 0.0, 0.5375], ["N", 0.1667, 0.3333, 0.5375], ["N", 0.3333, 0.6667, 0.5375], ["N", 0.3333, 0.1667, 0.5375], ["N", 0.5, 0.5, 0.5375], ["N", 0.6667, 0.8333, 0.5375], ["N", 0.5, 0.0, 0.5375], ["N", 0.6667, 0.3333, 0.5375], ["N", 0.8333, 0.6667, 0.5375], ["N", 0.8333, 0.1667, 0.5375], ["Ga", 0.0, 0.5, 0.4952], ["Ga", 0.1667, 0.8333, 0.4952], ["Ga", 0.0, 0.0, 0.4952], ["Ga", 0.1667, 0.3333, 0.4952], ["Ga", 0.3333, 0.6667, 0.4952], ["Ga", 0.3333, 0.1667, 0.4952], ["Ga", 0.5, 0.5, 0.4952], ["Ga", 0.6667, 0.8333, 0.4952], ["Ga", 0.5, 0.0, 0.4952], ["Ga", 0.6667, 0.3333, 0.4952], ["Ga", 0.8333, 0.6667, 0.4952], ["Ga", 0.8333, 0.1667, 0.4952], ["N", 0.1667, 0.6667, 0.4813], ["N", 0.3333, 1.0, 0.4813], ["N", 0.1667, 0.1667, 0.4813], ["N", 0.3333, 0.5, 0.4813], ["N", 0.5, 0.8333, 0.4813], ["N", 0.5, 0.3333, 0.4813], ["N", 0.6667, 0.6667, 0.4813], ["N", 0.8333, 1.0, 0.4813], ["N", 0.6667, 0.1667, 0.4813], ["N", 0.8333, 0.5, 0.4813], ["N", 0.0, 0.8333, 0.4813], ["N", 1.0, 0.3333, 0.4813], ["Ga", 0.1667, 0.6667, 0.4389], ["Ga", 0.3333, 1.0, 0.4389], ["Ga", 0.1667, 0.1667, 0.4389], ["Ga", 0.3333, 0.5, 0.4389], ["Ga", 0.5, 0.8333, 0.4389], ["Ga", 0.5, 0.3333, 0.4389], ["Ga", 0.6667, 0.6667, 0.4389], ["Ga", 0.8333, 1.0, 0.4389], ["Ga", 0.6667, 0.1667, 0.4389], ["Ga", 0.8333, 0.5, 0.4389], ["Ga", 0.0, 0.8333, 0.4389], ["Ga", 1.0, 0.3333, 0.4389], ["N", 0.0, 0.5, 0.425], ["N", 0.1667, 0.8333, 0.425], ["N", 0.0, 0.0, 0.425], ["N", 0.1667, 0.3333, 0.425], ["N", 0.3333, 0.6667, 0.425], ["N", 0.3333, 0.1667, 0.425], ["N", 0.5, 0.5, 0.425], ["N", 0.6667, 0.8333, 0.425], ["N", 0.5, 0.0, 0.425], ["N", 0.6667, 0.3333, 0.425], ["N", 0.8333, 0.6667, 0.425], ["N", 0.8333, 0.1667, 0.425], ["Ga", 0.0, 0.5, 0.3827], ["Ga", 0.1667, 0.8333, 0.3827], ["Ga", 0.0, 0.0, 0.3827], ["Ga", 0.1667, 0.3333, 0.3827], ["Ga", 0.3333, 0.6667, 0.3827], ["Ga", 0.3333, 0.1667, 0.3827], ["Ga", 0.5, 0.5, 0.3827], ["Ga", 0.6667, 0.8333, 0.3827], ["Ga", 0.5, 0.0, 0.3827], ["Ga", 0.6667, 0.3333, 0.3827], ["Ga", 0.8333, 0.6667, 0.3827], ["Ga", 0.8333, 0.1667, 0.3827], ["N", 0.1667, 0.6667, 0.3688], ["N", 0.3333, 1.0, 0.3688], ["N", 0.1667, 0.1667, 0.3688], ["N", 0.3333, 0.5, 0.3688], ["N", 0.5, 0.8333, 0.3688], ["N", 0.5, 0.3333, 0.3688], ["N", 0.6667, 0.6667, 0.3688], ["N", 0.8333, 1.0, 0.3688], ["N", 0.6667, 0.1667, 0.3688], ["N", 0.8333, 0.5, 0.3688], ["N", 0.0, 0.8333, 0.3688], ["N", 1.0, 0.3333, 0.3688], ["H", 0.3333, 1.0, 0.3467], ["H", 0.1667, 0.1667, 0.3467], ["H", 0.3333, 0.5, 0.3467], ["H", 0.5, 0.8333, 0.3467], ["H", 0.6667, 0.6667, 0.3467], ["H", 0.6667, 0.1667, 0.3467], ["H", 0.8333, 0.5, 0.3467], ["H", 0.0, 0.8333, 0.3467], ["H", 1.0, 0.3333, 0.3467], ["Ga", 0.0021, 0.5006, 0.9983], ["Ga", 0.1728, 0.8414, 0.0009], ["Ga", 0.0014, 0.9995, 0.9975], ["Ga", 0.1691, 0.3377, 0.998], ["Ga", 0.3354, 0.6711, 0.0013], ["Ga", 0.3353, 0.1673, 0.0004], ["Ga", 0.4987, 0.507, 0.0034], ["Ga", 0.6699, 0.8369, 0.9997], ["Ga", 0.5059, 0.0002, 1.0], ["Ga", 0.6703, 0.3339, 0.0068], ["Ga", 0.8317, 0.6679, 0.002], ["Ga", 0.8415, 0.1684, 0.9968], ["N", 0.1661, 0.6688, 0.0134], ["N", 0.3417, 0.0043, 0.0147], ["N", 0.1674, 0.17, 0.0124], ["N", 0.3297, 0.5003, 0.0152], ["N", 0.5027, 0.8332, 0.0148], ["N", 0.5039, 0.3387, 0.014], ["N", 0.6665, 0.6702, 0.0155], ["N", 0.838, 0.004, 0.0134], ["N", 0.6751, 0.1701, 0.0138], ["N", 0.8375, 0.5017, 0.0142], ["N", 0.0019, 0.834, 0.0141], ["N", 0.0033, 0.3361, 0.0126], ["Ga", 0.1664, 0.6669, 0.0558], ["Ga", 0.3347, 0.0002, 0.0564], ["Ga", 0.1654, 0.1671, 0.0552], ["Ga", 0.3313, 0.4995, 0.0568], ["Ga", 0.5007, 0.8329, 0.0563], ["Ga", 0.4991, 0.3336, 0.057], ["Ga", 0.6668, 0.6683, 0.057], ["Ga", 0.8344, 0.0008, 0.0553], ["Ga", 0.6683, 0.165, 0.0565], ["Ga", 0.8359, 0.5018, 0.0569], ["Ga", 0.0008, 0.8345, 0.056], ["Ga", 0.0004, 0.3333, 0.0552], ["N", 0.0, 0.5, 0.0701], ["N", 0.1667, 0.8333, 0.0701], ["N", 0.0, 0.0, 0.0701], ["N", 0.1667, 0.3333, 0.0701], ["N", 0.3333, 0.6667, 0.0701], ["N", 0.3333, 0.1667, 0.0701], ["N", 0.5, 0.5, 0.0701], ["N", 0.6667, 0.8333, 0.0701], ["N", 0.5, 0.0, 0.0701], ["N", 0.6667, 0.3333, 0.0701], ["N", 0.8333, 0.6667, 0.0701], ["N", 0.8333, 0.1667, 0.0701], ["Ga", 0.0, 0.5, 0.1125], ["Ga", 0.1667, 0.8333, 0.1125], ["Ga", 0.0, 0.0, 0.1125], ["Ga", 0.1667, 0.3333, 0.1125], ["Ga", 0.3333, 0.6667, 0.1125], ["Ga", 0.3333, 0.1667, 0.1125], ["Ga", 0.5, 0.5, 0.1125], ["Ga", 0.6667, 0.8333, 0.1125], ["Ga", 0.5, 0.0, 0.1125], ["Ga", 0.6667, 0.3333, 0.1125], ["Ga", 0.8333, 0.6667, 0.1125], ["Ga", 0.8333, 0.1667, 0.1125], ["N", 0.1667, 0.6667, 0.1264], ["N", 0.3333, 1.0, 0.1264], ["N", 0.1667, 0.1667, 0.1264], ["N", 0.3333, 0.5, 0.1264], ["N", 0.5, 0.8333, 0.1264], ["N", 0.5, 0.3333, 0.1264], ["N", 0.6667, 0.6667, 0.1264], ["N", 0.8333, 1.0, 0.1264], ["N", 0.6667, 0.1667, 0.1264], ["N", 0.8333, 0.5, 0.1264], ["N", 0.0, 0.8333, 0.1264], ["N", 1.0, 0.3333, 0.1264], ["Ga", 0.1667, 0.6667, 0.1687], ["Ga", 0.3333, 1.0, 0.1687], ["Ga", 0.1667, 0.1667, 0.1687], ["Ga", 0.3333, 0.5, 0.1687], ["Ga", 0.5, 0.8333, 0.1687], ["Ga", 0.5, 0.3333, 0.1687], ["Ga", 0.6667, 0.6667, 0.1687], ["Ga", 0.8333, 1.0, 0.1687], ["Ga", 0.6667, 0.1667, 0.1687], ["Ga", 0.8333, 0.5, 0.1687], ["Ga", 0.0, 0.8333, 0.1687], ["Ga", 1.0, 0.3333, 0.1687], ["N", 0.0, 0.5, 0.1826], ["N", 0.1667, 0.8333, 0.1826], ["N", 0.0, 0.0, 0.1826], ["N", 0.1667, 0.3333, 0.1826], ["N", 0.3333, 0.6667, 0.1826], ["N", 0.3333, 0.1667, 0.1826], ["N", 0.5, 0.5, 0.1826], ["N", 0.6667, 0.8333, 0.1826], ["N", 0.5, 0.0, 0.1826], ["N", 0.6667, 0.3333, 0.1826], ["N", 0.8333, 0.6667, 0.1826], ["N", 0.8333, 0.1667, 0.1826], ["Ga", 0.0, 0.5, 0.225], ["Ga", 0.1667, 0.8333, 0.225], ["Ga", 0.0, 0.0, 0.225], ["Ga", 0.1667, 0.3333, 0.225], ["Ga", 0.3333, 0.6667, 0.225], ["Ga", 0.3333, 0.1667, 0.225], ["Ga", 0.5, 0.5, 0.225], ["Ga", 0.6667, 0.8333, 0.225], ["Ga", 0.5, 0.0, 0.225], ["Ga", 0.6667, 0.3333, 0.225], ["Ga", 0.8333, 0.6667, 0.225], ["Ga", 0.8333, 0.1667, 0.225], ["N", 0.1667, 0.6667, 0.2389], ["N", 0.3333, 1.0, 0.2389], ["N", 0.1667, 0.1667, 0.2389], ["N", 0.3333, 0.5, 0.2389], ["N", 0.5, 0.8333, 0.2389], ["N", 0.5, 0.3333, 0.2389], ["N", 0.6667, 0.6667, 0.2389], ["N", 0.8333, 1.0, 0.2389], ["N", 0.6667, 0.1667, 0.2389], ["N", 0.8333, 0.5, 0.2389], ["N", 0.0, 0.8333, 0.2389], ["N", 1.0, 0.3333, 0.2389], ["H", 0.3333, 1.0, 0.2609], ["H", 0.1667, 0.1667, 0.2609], ["H", 0.3333, 0.5, 0.2609], ["H", 0.5, 0.8333, 0.2609], ["H", 0.6667, 0.6667, 0.2609], ["H", 0.6667, 0.1667, 0.2609], ["H", 0.8333, 0.5, 0.2609], ["H", 0.0, 0.8333, 0.2609], ["H", 1.0, 0.3333, 0.2609], ["O", 0.758, 0.9019, 0.8097], ["Hf", 0.8854, 0.0459, 0.7289], ["O", 0.8087, 0.3152, 0.6961], ["Hf", 0.3382, 0.681, 0.8208], ["O", 0.8072, 0.6483, 0.7683], ["O", 0.6981, 0.972, 0.7076], ["O", 0.7603, 0.8712, 0.7517], ["O", 0.5329, 0.4055, 0.7133], ["O", 0.8943, 0.5929, 0.7081], ["O", 0.3224, 0.7154, 0.8669], ["O", 0.9884, 0.5358, 0.6469], ["O", 0.6897, 0.6342, 0.9131], ["O", 0.5669, 0.0025, 0.9639], ["O", 0.9819, 0.7463, 0.9188], ["Hf", 0.4825, 0.4829, 0.8302], ["O", 0.9991, 0.9651, 0.9592], ["O", 0.3883, 0.2748, 0.8482], ["Hf", 0.4842, 0.1636, 0.8417], ["O", 0.4978, 0.4622, 0.6472], ["Hf", 0.729, 0.5784, 0.7274], ["O", 0.5151, 0.862, 0.9048], ["O", 0.9221, 0.4654, 0.7871], ["O", 0.1802, 0.4964, 0.7891], ["O", 0.1069, 0.5646, 0.8348], ["O", 0.6445, 0.2701, 0.8766], ["Si", 0.0368, 0.456, 0.8075], ["Hf", 0.7324, 0.4604, 0.7934], ["O", 0.5694, 0.6142, 0.7498], ["O", 0.4255, 0.0855, 0.804], ["Si", 0.3093, 0.6522, 0.6778], ["O", 0.7573, 0.1425, 0.6498], ["O", 0.228, 0.4968, 0.6918], ["Hf", 0.5522, 0.7916, 0.7338], ["O", 0.4695, 0.5061, 0.9632], ["O", 0.235, 0.1221, 0.8997], ["O", 0.2532, 0.7603, 0.7967], ["Si", 0.1493, 0.3401, 0.6782], ["O", 0.1368, 0.3253, 0.8975], ["O", 0.5193, 0.5216, 0.8714], ["Hf", 0.6833, 0.9898, 0.9344], ["O", 0.5147, 0.3935, 0.7914], ["O", 0.5563, 0.0986, 0.6845], ["O", 0.2621, 0.2841, 0.6797], ["O", 0.2598, 0.3969, 0.748], ["O", 0.1688, 0.836, 0.6422], ["O", 0.6486, 0.3181, 0.651], ["Si", 0.3867, 0.8617, 0.886], ["Hf", 0.8747, 0.3694, 0.7369], ["Hf", 0.1593, 0.4984, 0.8725], ["O", 0.466, 0.7617, 0.6916], ["O", 0.0766, 0.489, 0.7374], ["Hf", 0.6101, 0.9439, 0.6698], ["O", 0.8919, 0.9259, 0.69], ["O", 0.0827, 0.0447, 0.7309], ["O", 0.5988, 0.7826, 0.8536], ["O", 0.3385, 0.6589, 0.9616], ["O", 0.4629, 0.3449, 0.9156], ["O", 0.7007, 0.8451, 0.9606], ["Hf", 0.1023, 0.0639, 0.6825], ["O", 0.7105, 0.3973, 0.7508], ["Si", 0.7015, 0.23, 0.671], ["O", 0.0231, 0.2078, 0.6956], ["Si", 0.6465, 0.2313, 0.9105], ["Hf", 0.9951, 0.3439, 0.9266], ["O", 0.9999, 0.5004, 0.958], ["Si", 0.2365, 0.0553, 0.7353], ["O", 0.8696, 0.197, 0.7477], ["O", 0.1422, 0.5551, 0.9131], ["O", 0.3856, 0.5494, 0.9139], ["O", 0.3491, 0.134, 0.6474], ["O", 0.483, 0.6307, 0.8031], ["O", 0.9583, 0.3077, 0.8241], ["Hf", 0.5746, 0.7061, 0.8924], ["Hf", 0.3231, 0.3225, 0.8877], ["O", 0.7628, 0.1772, 0.9105], ["Si", 0.2175, 0.5162, 0.7532], ["Hf", 0.3007, 0.0443, 0.9295], ["Hf", 0.8064, 0.2595, 0.853], ["O", 0.8585, 0.7177, 0.6507], ["O", 0.2509, 0.9269, 0.7468], ["Hf", 0.4279, 0.3856, 0.7524], ["O", 0.5044, 0.8807, 0.8156], ["O", 0.7633, 0.8883, 0.9079], ["Hf", 0.1096, 0.6949, 0.9344], ["O", 0.1109, 0.342, 0.645], ["O", 0.9477, 0.3825, 0.8832], ["O", 0.7071, 0.3588, 0.9339], ["O", 0.7154, 0.0598, 0.8486], ["O", 0.3303, 0.1855, 0.7557], ["O", 0.2018, 0.8598, 0.9615], ["O", 0.2942, 0.4755, 0.8454], ["Hf", 0.8554, 0.8111, 0.9354], ["O", 0.6885, 0.3048, 0.8242], ["O", 0.6986, 0.5943, 0.8196], ["Si", 0.3407, 0.5257, 0.9477], ["Hf", 0.3832, 0.9308, 0.7774], ["O", 0.3144, 0.1058, 0.7022], ["Hf", 0.4575, 0.3161, 0.6739], ["Si", 0.7868, 0.7895, 0.671], ["O", 0.0396, 0.0344, 0.6435], ["Hf", 0.6941, 0.7277, 0.7873], ["O", 0.8768, 0.1778, 0.9571], ["O", 0.4525, 0.9297, 0.644], ["O", 0.3491, 0.6661, 0.7463], ["Si", 0.6504, 0.9133, 0.8313], ["O", 0.113, 0.8876, 0.6884], ["O", 0.5353, 0.9318, 0.7551], ["Hf", 0.3143, 0.9575, 0.6718], ["O", 0.4222, 0.9897, 0.8646], ["O", 0.6978, 0.8389, 0.6485], ["O", 0.786, 0.6371, 0.9638], ["O", 0.2675, 0.8482, 0.9088], ["Hf", 0.6176, 0.4767, 0.9385], ["O", 0.6879, 0.6823, 0.6953], ["O", 0.3516, 0.1695, 0.9622], ["O", 0.189, 0.3841, 0.9567], ["Hf", 0.0214, 0.6833, 0.674], ["O", 0.4957, 0.1043, 0.919], ["O", 0.3398, 0.6416, 0.6448], ["O", 0.2275, 0.7356, 0.686]]}, "definitions": "The barrier for holes is the channel's valence edge less the insulator's, and that for electrons is the insulator's conduction edge less the channel's. By our own rule, the glass's valence edge passes over one filled level for every 20 anions, which in oxides usually puts it 0.2 to 0.7 eV under the highest, and with nitrogen can put it further. Its conduction edge passes over up to as many empty levels that are spread over fewer than ten atoms.", "notes_on_the_results": {"known_limit": "Against 12 measured cases on GaN and SiC, ten of this method's conduction edges were within about 0.8 eV, as often high as low. MgO's was about 3 eV too low, and that of an oxide of Al and Ti 1.5 eV too high. So a change in the barrier for electrons between insulators was no better than predicting none. "}, "run_times": ["r²SCAN and HSE06 on the channel's crystal (4 atoms): 11 s on 16 vCPUs (Intel Xeon).", "melt, quench and vibrations of the glass with PET-MAD, 6 runs (102 atoms): 1,969 to 2,621 s each on 4 vCPUs (AMD EPYC).", "r²SCAN relaxation of the glass in the DFT code, 6 runs (102 atoms): 174 to 953 s each on 16 vCPUs (AMD EPYC, Intel Xeon).", "levels of the glass in the DFT code, once with HSE06 and twice with dielectric-dependent PBE0, 6 runs (102 atoms): 341 to 704 s each on 16 vCPUs (AMD EPYC, Intel Xeon).", "melt and quench of the insulator on the channel with PET-MAD, 10 runs (288 atoms): 689 to 1,713 s each on 16 vCPUs (AMD EPYC, Intel Xeon).", "r²SCAN relaxation of the stack in the DFT code, 10 runs (378 atoms): 384 to 1,219 s each on 16 vCPUs (AMD EPYC, Intel Xeon)."]}